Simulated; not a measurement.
{"formula": "Nb14S5", "space_group": "Pnma", "property": "plasma frequency and Fermi velocity", "method": {"name": "r²SCAN", "program": "The DFT code and BoltzTraP2 26.3.1", "known_error": "In our tests on 28 metals, its plasma frequencies missed the measured ones by 13% in the median and were mostly too high, most of all in the magnets Fe and FeSn, at 1.7 and 2.6 times the measured."}, "notes": ["The sums over the Fermi surface are at 300 K, without spin–orbit coupling. The plasma frequency is Drude's, unscreened. All electrons are taken to have one mean free path λ, which isn't calculated. Correlations that make electrons heavier are left out."], "caution": "Some of these results are doubtful; see the notes after them.", "structure": {"cell": {"a": 18.58, "b": 3.39, "c": 19.852}, "sites": [["Nb", "4c", 0.0079, 0.25, 0.2265], ["Nb", "4c", 0.102, 0.25, 0.3645], ["Nb", "4c", 0.1188, 0.25, 0.8333], ["Nb", "4c", 0.1385, 0.25, 0.5201], ["Nb", "4c", 0.1705, 0.25, 0.1516], ["Nb", "4c", 0.201, 0.25, 0.6779], ["Nb", "4c", 0.2553, 0.25, 0.2963], ["Nb", "4c", 0.2813, 0.25, 0.9195], ["Nb", "4c", 0.2986, 0.25, 0.5346], ["Nb", "4c", 0.3597, 0.25, 0.758], ["Nb", "4c", 0.43, 0.25, 0.1211], ["Nb", "4c", 0.4488, 0.25, 0.6155], ["Nb", "4c", 0.4502, 0.25, 0.4486], ["Nb", "4c", 0.4668, 0.25, 0.9558], ["S", "4c", 0.0966, 0.25, 0.034], ["S", "4c", 0.2892, 0.25, 0.0799], ["S", "4c", 0.3223, 0.25, 0.411], ["S", "4c", 0.3786, 0.25, 0.2386], ["S", "4c", 0.4857, 0.25, 0.8224]], "relaxed_in": "r²SCAN", "starting_structure": "a measured one from the Crystallography Open Database"}, "values": {"plasma_frequency_eV": 1.27, "rms_fermi_velocity_1e5_m_per_s": 1.43, "resistivity_times_mean_free_path_1e-16_ohm_m2": 47.4, "lowest_plasma_frequency_eV": 1.25, "highest_plasma_frequency_eV": 1.33, "resistivity_times_mean_free_path_along_best_axis_1e-16_ohm_m2": 42.8, "resistivity_times_mean_free_path_along_worst_axis_1e-16_ohm_m2": 50.4}, "ground_state": {"method": "r²SCAN", "program": "dft", "energy_above_hull_meV_per_atom": 0, "magnetic_order": "none"}, "notes_on_the_results": {"notes": ["The plasma frequency is 1.33 eV along c, 1.25 along b and 1.25 along a, with a root mean square of 1.27. On their own k-mesh, these sums have 0.50 states per eV and atom at the Fermi level.", "The resistivity times λ is 42.8 × 10⁻¹⁶ Ω m² along c, 49.7 along b and 50.4 along a, with a harmonic mean of 47.4.", "A check of the slopes at some points suggests that the interpolation makes the plasma frequency about 4% too low."]}, "run_times": {"this_property": ["r²SCAN single point with band energies, 35 runs (76 atoms, 40 k-points): from 88 s (bands at 24 k-points) to 24 min (bands at 257 k-points) on 16 vCPUs, summing to 4.8 h.", "BoltzTraP2, band interpolation and Boltzmann transport, 7 runs (76 atoms): from 4 s (44 bands, 24 irreducible k-points) to 1.9 min (44 bands, 3,143 irreducible k-points) on 4 vCPUs (AMD EPYC), summing to 2.8 min.", "Together these used 77 vCPU-hours."]}}